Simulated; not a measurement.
{"material": "amorphous SiO₂/largely crystalline HfO₂ with an oxide layer of 75% Ba and 25% Gd", "family": "dipole layers between amorphous silica and largely crystalline hafnia", "design": {"dopant": "Gd", "codopant": "Ba", "share": 75}, "added_cations_1e14_per_cm2": {"Ba": 5.44, "Gd": 1.81}, "method": "Learned potentials made this structure. NEP89 quenched the two films, and PET-MAD relaxed them, and then, with every mass set to 25 u, melted the middle of the stack at 5000 K, held it at 3200 K for 4.5 ps, cooled it to 1400 K in 9 ps and then to 100 K, and relaxed it. r²SCAN in VASP at 420 eV (PAW, Γ point, dipole correction) then relaxed it for up to 12 steps, towards 0.12 eV/Å. Atoms tagged 0 stayed where the potentials put them, and those tagged 2 moved as one body. A threshold shift is the vacuum step of a blank, which is the same stack with a layer of HfO₂, less this stack's. The learned potential is poor for open 4f shells, so it melted Y in place of Gd, and only the DFT relaxation tells the two apart. There Gd is trivalent, with its 4f electrons held in the core, so their levels are left out of the gap. Our DFT code has no PAW file of Eu, Gd or Yb with 4f in the core, so VASP calculated these cells. The undoped ones are our DFT code's.", "check_against_measurements": "This method missed its check: for six elements, differences between mean shifts were 0.32 V off, where 0.25 was allowed and predicting no change gives 0.44. That supports a large change's direction, and not its size. The other quantities are unchecked. No measured shift was compared for Ba. Measured with Gd alone, in other stacks: about −0.35 V from a cap of unknown dose, though +0.11 V without the gate's silicon overlayer (Caraveo-Frescas et al., Applied Physics Letters, 2012).", "limits": "There is no silicon channel, gate metal or fixed charge, and the layer was put at the interface by hand. The potentials have no explicit long-range electrostatics. PET-MAD's energies favour large dipoles more than r²SCAN's do, so it probably exaggerates differences between layers. The slab's free faces can set its gap. The melt's height is fixed by an assumed volume for each oxide, which the added thickness mostly repeats.", "note": "This is one small glass. Its step scatters from glass to glass by 0.6 to 1.2 V, depending on the layer, so only the mean of many is a prediction. A state's shares are of its weight inside VASP's PAW spheres, and another division would give other shares.", "zero_of_the_shifts": "The blank only adds HfO₂ to HfO₂, which should shift nothing, yet its vacuum step lies 0.26 ± 0.05 V from that of the stack with no layer, for an unknown cause. So the zero of these shifts is unsure by about that much, and those from the blank were mostly more negative than the measured ones.", "threshold_shift_of_all_cells_V": {"mean": -1.005, "standard_error": 0.079, "cells": 126, "mean_from_the_stack_with_no_layer": -0.74}, "r2SCAN": {"vacuum_step_hafnia_less_silica_eV": -0.746, "slab_gap_eV": 4.01, "highest_filled_state_shares": {"Si": 0.0, "O": 0.97, "Hf": 0.01, "Ba": 0.01, "Gd": 0.0}, "lowest_empty_state_shares": {"Si": 0.0, "O": 0.14, "Hf": 0.85, "Ba": 0.0, "Gd": 0.01}, "threshold_shift_V": -0.673, "largest_force_left_eV_per_angstrom": 0.103, "dopants": {"Ba": {"effective_coordination_number": 5.75, "oxygen_bond_angstrom": 2.744, "share_of_its_oxygens_on_Si": 0.68, "share_of_its_oxygens_on_Hf": 0.57}, "Gd": {"effective_coordination_number": 5.21, "oxygen_bond_angstrom": 2.228, "share_of_its_oxygens_on_Si": 0.27, "share_of_its_oxygens_on_Hf": 0.82}}, "Si_O_Si_bridges": 40, "oxygens_on_one_Si": 16, "O_O_bonds": 0}, "structure_from_the_learned_potentials": {"cell_angstrom": [10.5, 10.5, 29.0], "elements": "Si O O Si Si Si Si O O Si Si O Si O O O O O O Si O O Si O O O O Si O Si O Si O O O O O O Si O O O Si O Si O Si Si O Si O Si Si O O Si O O O O O O O Si O Si O O O O O O O O O Hf Hf Hf O O O Hf O Hf O Hf O Hf Hf Hf O O O Hf O O Hf Hf O O Hf Hf O O O Hf O O Hf O O Hf O O O O O Hf Hf O O Hf O O Hf O O Hf Hf O O O O O O O O O O O Hf O O O Ba O O Ba O O O Ba Ba O Gd Gd O Ba O O Ba", "tags": "00011000001101010111011001100101111101110100111110001101111001001010101012121222221222212211211211212121112211121121212211221222211121121121112211111111111111111", "positions_angstrom": [[0.76, 0.581, 5.696], [4.452, 4.374, 7.862], [8.65, 3.185, 6.585], [3.548, 3.452, 11.907], [9.606, 5.252, 10.19], [4.683, 7.5, 6.395], [5.706, 1.906, 5.788], [0.191, 9.733, 6.403], [2.17, 0.05, 5.044], [8.631, 1.666, 5.996], [6.04, 8.544, 9.832], [4.615, 7.717, 10.17], [9.533, 9.768, 7.545], [2.401, 4.422, 12.55], [4.379, 6.017, 5.783], [1.57, 6.853, 11.812], [1.183, 1.844, 6.621], [1.432, 0.628, 10.377], [7.863, 3.769, 12.664], [7.974, 2.887, 14.069], [5.341, 3.475, 5.524], [5.724, 9.947, 8.942], [7.66, 5.405, 12.374], [3.704, 10.429, 7.298], [3.813, 7.754, 7.751], [3.564, 9.988, 11.65], [10.252, 6.727, 9.858], [9.352, 4.511, 7.189], [2.787, 3.875, 5.885], [4.776, 10.02, 16.849], [4.206, 8.718, 5.405], [1.139, 5.428, 12.462], [10.179, 9.918, 8.98], [0.531, 1.096, 16.721], [0.072, 4.721, 11.434], [6.159, 5.89, 12.798], [7.197, 1.58, 5.246], [6.645, 9.01, 11.244], [3.266, 4.318, 8.975], [4.867, 3.547, 12.766], [8.646, 0.603, 7.238], [3.867, 3.822, 10.364], [1.56, 3.396, 6.833], [2.054, 3.38, 8.378], [3.344, 7.369, 9.219], [5.52, 0.691, 16.042], [0.851, 7.677, 10.598], [2.958, 0.725, 10.904], [2.018, 8.205, 9.619], [7.62, 7.162, 7.544], [9.89, 1.242, 5.003], [4.726, 0.668, 8.329], [1.868, 6.328, 15.29], [2.9, 1.981, 11.956], [8.622, 8.436, 7.541], [10.481, 10.428, 10.48], [6.95, 7.381, 9.048], [3.952, 1.238, 9.626], [1.477, 5.262, 16.471], [9.582, 4.357, 8.785], [0.354, 4.46, 6.554], [0.156, 8.965, 11.296], [4.675, 0.869, 5.069], [4.265, 4.461, 6.238], [9.285, 0.663, 11.191], [3.661, 10.243, 5.673], [2.794, 5.841, 9.25], [8.454, 5.859, 6.96], [4.678, 8.679, 15.938], [5.608, 1.663, 7.406], [8.712, 6.335, 13.15], [6.298, 7.531, 6.657], [10.23, 4.95, 20.232], [6.645, 1.467, 23.995], [7.668, 8.382, 15.552], [5.207, 1.466, 22.469], [0.99, 1.708, 18.501], [10.462, 4.961, 22.465], [6.319, 10.215, 22.182], [9.09, 4.96, 23.933], [3.793, 6.721, 21.99], [10.457, 1.465, 22.466], [6.752, 3.585, 14.953], [5.204, 8.467, 22.475], [3.791, 10.219, 21.987], [7.792, 10.214, 23.567], [9.051, 3.206, 21.982], [3.841, 6.806, 19.833], [7.795, 6.714, 23.567], [7.795, 3.211, 23.565], [2.53, 5.154, 19.788], [1.002, 10.176, 19.026], [3.834, 8.471, 23.947], [6.329, 5.045, 18.809], [7.515, 3.496, 18.189], [9.045, 6.716, 21.982], [9.479, 10.055, 19.786], [0.837, 8.422, 17.793], [1.393, 8.466, 23.994], [2.423, 7.942, 19.012], [2.542, 6.716, 23.572], [3.57, 3.323, 19.801], [6.328, 3.214, 22.174], [4.875, 8.586, 20.361], [7.717, 1.326, 13.745], [8.845, 3.347, 19.754], [1.078, 3.213, 22.174], [6.65, 4.962, 23.995], [6.38, 10.105, 19.805], [7.891, 0.772, 19.246], [4.928, 3.537, 18.411], [2.544, 3.213, 23.568], [7.814, 8.66, 20.09], [10.331, 8.28, 20.397], [1.071, 6.715, 22.181], [3.524, 10.498, 17.72], [1.069, 10.217, 22.181], [6.308, 7.624, 16.732], [2.54, 10.217, 23.571], [9.086, 8.466, 23.937], [7.744, 5.088, 20.233], [8.889, 6.858, 19.792], [3.835, 1.466, 23.943], [3.8, 3.212, 21.986], [5.01, 4.904, 14.362], [6.32, 6.716, 22.184], [1.398, 4.963, 23.994], [10.456, 8.466, 22.467], [5.211, 4.963, 22.47], [1.344, 7.766, 15.899], [2.457, 1.672, 20.04], [5.147, 1.152, 20.31], [9.041, 10.216, 21.98], [5.005, 5.029, 20.411], [10.202, 3.379, 18.244], [6.646, 8.465, 23.997], [10.135, 1.588, 20.208], [4.004, 3.589, 15.426], [1.393, 1.469, 23.996], [3.35, 6.262, 14.606], [1.024, 4.926, 18.476], [10.403, 6.664, 18.233], [3.839, 4.964, 23.939], [9.085, 1.46, 23.94], [4.505, 8.304, 13.069], [2.249, 3.256, 18.122], [0.834, 5.744, 14.05], [8.4, 0.435, 16.363], [9.344, 3.159, 14.869], [5.986, 9.496, 17.924], [9.492, 9.189, 17.921], [8.917, 5.657, 15.701], [6.973, 1.537, 11.244], [5.013, 6.584, 18.279], [3.078, 10.124, 19.862], [5.541, 2.717, 16.551], [7.626, 6.59, 18.115], [8.517, 8.9, 13.006], [6.044, 5.914, 15.793], [8.089, 5.366, 10.753], [1.47, 2.801, 15.111]]}, "structure_after_r2SCAN": {"cell_angstrom": [10.5, 10.5, 29.0], "elements": "Si O O Si Si Si Si O O Si Si O Si O O O O O O Si O O Si O O O O Si O Si O Si O O O O O O Si O O O Si O Si O Si Si O Si O Si Si O O Si O O O O O O O Si O Si O O O O O O O O O Hf Hf Hf O O O Hf O Hf O Hf O Hf Hf Hf O O O Hf O O Hf Hf O O Hf Hf O O O Hf O O Hf O O Hf O O O O O Hf Hf O O Hf O O Hf O O Hf Hf O O O O O O O O O O O Hf O O O Ba O O Ba O O O Ba Ba O Gd Gd O Ba O O Ba", "tags": "00011000001101010111011001100101111101110100111110001101111001001010101012121222221222212211211211212121112211121121212211221222211121121121112211111111111111111", "positions_angstrom": [[0.76, 0.581, 5.696], [4.452, 4.374, 7.862], [8.65, 3.185, 6.585], [3.702, 3.372, 11.832], [9.694, 5.223, 10.175], [4.683, 7.5, 6.395], [5.706, 1.906, 5.788], [0.191, 9.733, 6.403], [2.17, 0.05, 5.044], [8.631, 1.666, 5.996], [6.036, 8.529, 9.82], [4.628, 7.679, 10.155], [9.533, 9.768, 7.545], [2.602, 4.419, 12.39], [4.379, 6.017, 5.783], [1.623, 6.833, 11.804], [1.183, 1.844, 6.621], [1.43, 0.597, 10.447], [8.101, 3.534, 12.509], [8.351, 2.633, 13.902], [5.341, 3.475, 5.524], [5.725, 9.925, 8.927], [7.867, 5.186, 12.355], [3.704, 10.429, 7.298], [3.813, 7.754, 7.751], [3.576, 9.916, 11.684], [10.3, 6.715, 9.853], [9.352, 4.511, 7.189], [2.787, 3.875, 5.885], [5.135, 9.619, 16.636], [4.206, 8.718, 5.405], [1.28, 5.344, 12.388], [10.233, 9.894, 8.956], [0.883, 0.719, 16.527], [0.227, 4.652, 11.336], [6.385, 5.694, 12.812], [7.197, 1.58, 5.246], [6.612, 8.97, 11.25], [3.284, 4.29, 8.977], [5.063, 3.377, 12.634], [8.646, 0.603, 7.238], [3.98, 3.717, 10.282], [1.56, 3.396, 6.833], [2.054, 3.38, 8.378], [3.352, 7.342, 9.214], [5.907, 0.22, 15.759], [0.888, 7.663, 10.602], [2.971, 0.653, 10.931], [2.041, 8.193, 9.609], [7.62, 7.162, 7.544], [9.89, 1.242, 5.003], [4.726, 0.668, 8.329], [2.186, 5.991, 15.212], [2.978, 1.934, 11.96], [8.622, 8.436, 7.541], [10.473, 10.398, 10.474], [6.956, 7.376, 9.046], [3.936, 1.167, 9.636], [1.828, 4.863, 16.327], [9.582, 4.357, 8.785], [0.354, 4.46, 6.554], [0.174, 8.938, 11.295], [4.675, 0.869, 5.069], [4.265, 4.461, 6.238], [9.236, 0.604, 11.117], [3.661, 10.243, 5.673], [2.82, 5.809, 9.294], [8.454, 5.859, 6.96], [5.02, 8.239, 15.783], [5.608, 1.663, 7.406], [8.961, 6.072, 13.13], [6.298, 7.531, 6.657], [10.652, 4.481, 20.064], [7.076, 1.012, 23.782], [8.008, 8.004, 15.468], [5.638, 1.01, 22.257], [1.396, 1.288, 18.303], [10.893, 4.506, 22.252], [6.75, 9.759, 21.97], [9.521, 4.504, 23.721], [4.224, 6.266, 21.777], [10.888, 1.01, 22.254], [7.157, 3.341, 14.813], [5.636, 8.012, 22.262], [4.222, 9.764, 21.774], [8.223, 9.759, 23.355], [9.482, 2.75, 21.769], [4.244, 6.363, 19.666], [8.226, 6.258, 23.355], [8.227, 2.755, 23.353], [2.946, 4.723, 19.588], [1.392, 9.762, 18.84], [4.265, 8.015, 23.734], [6.732, 4.614, 18.611], [7.916, 3.059, 18.005], [9.476, 6.26, 21.77], [9.882, 9.634, 19.6], [1.206, 7.967, 17.742], [1.824, 8.011, 23.782], [2.842, 7.516, 18.879], [2.973, 6.26, 23.359], [3.975, 2.91, 19.588], [6.759, 2.758, 21.961], [5.325, 8.119, 20.174], [7.998, 1.074, 13.684], [9.254, 2.915, 19.564], [1.51, 2.758, 21.962], [7.082, 4.506, 23.782], [6.799, 9.653, 19.638], [8.295, 0.312, 19.036], [5.316, 3.136, 18.199], [2.975, 2.758, 23.356], [8.231, 8.227, 19.92], [10.753, 7.844, 20.171], [1.502, 6.26, 21.969], [3.885, 10.163, 17.471], [1.5, 9.761, 21.968], [6.656, 7.238, 16.64], [2.971, 9.761, 23.358], [9.517, 8.01, 23.725], [8.159, 4.641, 20.027], [9.272, 6.426, 19.62], [4.266, 1.011, 23.731], [4.231, 2.757, 21.773], [5.332, 4.624, 14.329], [6.751, 6.261, 21.971], [1.83, 4.508, 23.782], [10.887, 8.011, 22.254], [5.642, 4.508, 22.258], [1.747, 7.426, 15.858], [2.861, 1.267, 19.832], [5.582, 0.704, 20.116], [9.473, 9.761, 21.768], [5.424, 4.58, 20.211], [10.599, 2.949, 18.068], [7.077, 8.009, 23.785], [10.538, 1.152, 20.007], [4.402, 3.203, 15.296], [1.824, 1.014, 23.783], [3.662, 5.904, 14.531], [1.412, 4.478, 18.32], [10.764, 6.199, 18.095], [4.27, 4.509, 23.727], [9.516, 1.005, 23.728], [4.517, 8.056, 12.993], [2.635, 2.841, 17.927], [1.079, 5.581, 13.996], [8.818, -0.0, 16.208], [9.778, 2.916, 14.581], [6.309, 9.112, 17.762], [9.876, 8.762, 17.757], [9.277, 5.317, 15.622], [6.868, 1.342, 11.332], [5.41, 6.171, 18.134], [3.512, 9.704, 19.647], [5.994, 2.267, 16.349], [7.998, 6.201, 17.976], [8.522, 8.637, 12.942], [6.392, 5.505, 15.778], [8.185, 5.327, 10.736], [1.87, 2.411, 14.926]]}, "run_times": ["melt and quench of 2 cells with the learned potential PET-MAD, 64 runs (161 atoms): 1,948 to 7,378 s each on 4 vCPUs (AMD EPYC, Intel Xeon).", "r²SCAN relaxation in VASP, 126 runs (161 atoms): 1,208 to 7,001 s each on 16 vCPUs (AMD EPYC, Intel Xeon).", "HSE06 single point in VASP, 4 runs (161 atoms): 1,937 to 2,268 s each on 16 vCPUs (AMD EPYC)."]}